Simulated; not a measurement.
{"formula": "Cs2Cd3Te4", "space_group": "Ibam", "property": "the gap in a hybrid made for molecules, with unscreened exchange at long range", "method": {"name": "a long-range corrected hybrid, starting from the crystal as relaxed in r²SCAN+rVV10", "program": "dft", "settings": {"hybrid": "LC-wPBE"}, "run_in": "LC-ωPBE", "as_run": ["The DFT code calculated the crystal as relaxed in r²SCAN+rVV10, with no atom moved, in LC-ωPBE, which has no exact exchange at short range and 100% at long range, on PBE."], "in_general": "CAM-B3LYP (Yanai et al., 2004) and LC-ωPBE (Vydrov and Scuseria, 2006) lack a crystal's screening. Spin–orbit coupling and zero-point motion are left out. Allowing for those, in our tests CAM-B3LYP's gaps were 1 to 3 eV too wide in semiconductors and main-group oxides, and LC-ωPBE's 4 to 5, reaching 5 and 7 with partly filled d shells. CAM-B3LYP was within about 1 eV in alkali halides and alkaline-earth fluorides. The DFT code gives the levels and the moments. Our own scripts find the band edges, taking levels between the k-mesh's points from a like hybrid of shorter range.", "caveats": ["Spin–orbit coupling, which is left out, may narrow this gap. In our tests on 257 tellurides, pooled over methods from PBE and r²SCAN to hybrids and G₀W₀, it took 0.2 eV off the gap in the median, and up to 0.6."]}, "notes": ["The DFT code calculated the crystal as relaxed in r²SCAN+rVV10, with no atom moved, in LC-ωPBE, which has no exact exchange at short range and 100% at long range, on PBE."], "values": {"band_gap_by_LC-ωPBE_in_eV": 6.87}, "structure": {"cell": {"a": 6.716, "b": 13.124, "c": 15.493}, "sites": [["Cs", "8j", 0.2309, 0.3779, 0], ["Cd", "4a", 0, 0, 0.25], ["Cd", "8g", 0, 0.2719, 0.25], ["Te", "16k", 0.2267, 0.8699, 0.3595]], "relaxed_in": "r²SCAN+rVV10", "starting_structure": "a measured one from the Crystallography Open Database"}, "notes_on_the_results": {"notes": ["Band gap (LC-ωPBE): 6.87 eV, direct, at Γ. Spin–orbit coupling, which is left out, may narrow this gap. In our tests on 257 tellurides, pooled over methods from PBE and r²SCAN to hybrids and G₀W₀, it took 0.2 eV off the gap in the median, and up to 0.6. r²SCAN+rVV10's own gap is 2.17 eV, and direct."]}, "run_times": {"this_calculation": ["LC-ωPBE single point (18 atoms, 24 k-points): 6.4 min on 32 vCPUs (Intel Xeon).", "The DFT code, double-range-separated hybrid single point with band energies (18 atoms, 24 k-points, bands at 2 k-points): 8.2 min on 32 vCPUs (Intel Xeon).", "Together these used 7.8 vCPU-hours."]}}